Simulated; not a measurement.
{"material": "amorphous Zr₇₆Sc₂₄ oxide", "family": "amorphous high-κ oxides", "design": {"base": "Zr", "second": "Sc", "second_percent": 24, "third": null, "third_percent": 0, "fourth": null, "fourth_percent": 0, "nitrogen": 0}, "nominal_atomic_percent": {"O": 65.28, "Sc": 8.33, "Zr": 26.39}, "method": "The learned potential PET-MAD-S 1.6 cooled 6 melts of about 98 atoms (starting temperature 3700 to 4400 K) at 89 to 250 K/ps, with its pressure corrected to DFT's, to 45% of their starting temperature, and then to 300 K in a few ps. r²SCAN+rVV10 then relaxed each glass's atoms and volume at 0 K. Springs kept the hot anions from pairing. So fast a quench leaves more disorder than a real glass has, and the composition may really crystallise or unmix. VASP then calculated the cells in r²SCAN+rVV10 at one k-point, without spin. A cell counts as relaxed if no force is over 0.15 eV/Å. A learned potential proposes how the ions follow a strain or a field, and directions in which it slides are pinned. That can leave one cell's modulus a fifth too high. The moduli are Voigt's averages, an upper bound. Neighbours are counted within 1.32 times the cation's usual distance to its three nearest anions, and their means are over the cations. The mean bond length averages each kind of bond's median. The formation energy is from the elements' crystals and molecules, whose runs had their own cutoff and k-meshes, with no correction. The electrons' responses are plain r²SCAN's. The spectrum is of independent electrons on a finer mesh, with the empty bands raised by HSE06's shift. Tauc's line is fitted where α is 30,000 to 200,000 per cm, and no gap is given where it ends well below the cells' lowest transitions. The index is at 633 nm, from ε∞ in a finite field, with that spectrum's dispersion.", "check_against_measurements": {"summary": "Against measurements on dense films and bulk glasses of oxides and oxynitrides, this method's mean error, and its root-mean-square error in a change, were: density 1% low and 5% (45 cases); Young's modulus 18% low and 21% (29 cases); index 1% high and 3% (34 cases); dielectric constant κ 3% low and 37% (76 cases); Tauc gap 13% low and 23% (31 cases, and 1 with no value). Over amorphous materials of all sorts, they were 1% high and 2% for 50 bond lengths, and 1% high and 13% for 53 coordination numbers. No formation energy or thermal conductivity was compared.", "properties": {"density": {"bar": "met", "least_change_taken_as_resolved": "12%"}, "Young's modulus": {"bar": "missed, with an error in a change of 21% (23% among films), against a bar of 11% and 64% for predicting no change", "least_change_taken_as_resolved": "26%"}, "refractive index": {"bar": "missed, with an error in a change of 4.1% among films, against a bar of 3.5% and 19% for predicting no change", "least_change_taken_as_resolved": "7%"}, "dielectric constant κ": {"bar": "missed, with an error in a change of 37% (45% among films), against a bar of 15% and 90% for predicting no change", "least_change_taken_as_resolved": "57%"}, "Tauc gap": {"bar": "missed, with an error in a change of 23%, against a bar of 9% and 39% for predicting no change", "least_change_taken_as_resolved": "26%"}, "mean bond length": {"bar": "missed, with an error in a change of 2.7% among films, against a bar of 2% and 22% for predicting no change", "least_change_taken_as_resolved": "4%"}, "mean coordination number": {"bar": "missed, with an error in a change of 13% (15% among films), against a bar of 10% and 69% for predicting no change", "least_change_taken_as_resolved": "17%"}}}, "known_limit": "In the comparison with measurements, five of nine films with much La or Zr had a calculated κ of 1.6 to 1.8 times the measured one, though two of LaLuO₃ had a third too little. So a rise in κ that comes from adding either may not be real.", "density_g_per_cm3": {"mean": 5.202, "standard_error": 0.062, "cells": 6}, "youngs_modulus_gpa": {"mean": 144.071, "standard_error": 6.27, "cells": 6}, "refractive_index": {"mean": 2.191, "standard_error": 0.017, "cells": 4}, "static_dielectric_constant": {"mean": 23.794, "standard_error": 0.683, "cells": 4}, "tauc_gap_ev": {"mean": 5.098, "standard_error": 0.035, "cells": 4}, "mean_coordination": {"mean": 6.407, "standard_error": 0.072, "cells": 6}, "mean_bond_length_angstrom": {"mean": 2.129, "standard_error": 0.005, "cells": 6}, "formation_energy_ev_per_atom": {"mean": -3.698, "standard_error": 0.005, "cells": 6}, "reuss_lower_bound_on_youngs_modulus_gpa": 132.251, "neighbours": {"O": {"Sc": {"number": 0.758, "median_distance_angstrom": 2.113}, "Zr": {"number": 2.646, "median_distance_angstrom": 2.133}}, "Sc": {"O": {"number": 6.062, "median_distance_angstrom": 2.113}}, "Zr": {"O": {"number": 6.513, "median_distance_angstrom": 2.133}}}, "spectrum": {"note": "Near and below the gap it includes the defect states that so fast a quench leaves.", "photon_energy_ev": [4.1, 4.6, 5.1, 5.6, 6.1, 6.6, 7.1, 7.6, 8.1], "epsilon_2": [0.0, 0.0, 0.04, 0.496, 1.812, 3.696, 5.289, 6.135, 6.235]}, "notes_on_the_results": {"remarks": ["1 of the 6 melts showed Bragg peaks at first, and ended amorphous only when cooled again, faster.", "HSE06's highest filled and lowest empty levels at Γ, which may be a defect's, lie 4.87, 4.84, 5.15, 5.12 eV apart in the cells. It puts the six levels on each side of the gap 1.13 eV further apart, on average, than r²SCAN does.", "Tauc's line is fitted to the cells' mean r²SCAN spectrum of independent electrons, raised by that much, where α is 30,000 to 200,000 cm⁻¹. α first reaches 10,000 cm⁻¹ at 5.25 eV and 100,000 cm⁻¹ at 5.85 eV.", "The cells' own indices are 2.174, 2.202, 2.233, 2.156, and those cells' mean density is 5.239 g/cm³."]}, "run_times": ["melt and quench on the learned potential PET-MAD-S 1.6 (with VASP's single points, to correct its pressure), 6 runs (98 atoms): 5,290 to 10,098 s each on 4 vCPUs (AMD EPYC).", "r²SCAN+rVV10 relaxation in VASP, 6 runs (98 atoms): 336 to 1,782 s each on 16 vCPUs (AMD EPYC, Intel Xeon).", "r²SCAN response to a field in VASP, 4 runs (98 atoms): 948 to 4,786 s each on 16 vCPUs (AMD EPYC, Intel Xeon).", "r²SCAN+rVV10 force constants in VASP, 4 runs (98 atoms): 474 to 1,295 s each on 16 vCPUs (AMD EPYC, Intel Xeon).", "r²SCAN+rVV10 elastic constants in VASP, 6 runs (98 atoms): 671 to 2,297 s each on 16 vCPUs (AMD EPYC, Intel Xeon).", "HSE06 levels in VASP, 4 runs (98 atoms): 166 to 334 s each on 16 vCPUs (AMD EPYC, Intel Xeon).", "r²SCAN optical spectrum in VASP, 4 runs (98 atoms): 594 to 1,259 s each on 16 vCPUs (AMD EPYC, Intel Xeon)."]}